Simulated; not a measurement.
{"formula": "RbKOs2O8", "space_group": "I-4m2", "property": "electric field gradients and quadrupole couplings", "method": {"name": "r²SCAN", "program": "dft", "known_error": "These runs use the DFT code's usual PAW data, as the ground state did."}, "notes": ["The gradients are for atoms at rest. Vzz is the tensor's principal value of largest size. A coupling is the size of eQVzz/h, for the isotope's tabulated quadrupole moment Q (Stone, IAEA, INDC(NDS)-0833, 2021). A site's number counts its element's sites in the structure's order.", "Spin–orbit coupling is left out, which can move the gradients at and beside Os. In our tests it moved some heavy elements' by next to nothing, and Bi's in Bi₂Se₃ by over half.", "The gradients are those of the magnetic state, whose order, uneven filling of the orbitals or slight distortion can give a site a gradient or an asymmetry that the structure's symmetry forbids. Where it makes a site's atoms differ, the largest is given. An NQR line leaves out the hyperfine field of that order, which would split it.", "The gradient at Os depends on how its open d shell is filled, which spin–orbit coupling, left out here, can change. In our tests on four salts of Fe with nearly degenerate d orbitals, the splittings were mostly 1.6 to 3 times too large.", "The remaining notes are on the crystal's structure and ground state.", "The magnetic orders were compared without spin–orbit coupling, which is strong on Os, and can change which is lowest.", "r²SCAN can choose the wrong magnetic order, or give one to a crystal that really has none."], "caution": "Some of these results are doubtful; see the notes after them.", "values": {"sites": {"Rb": {"Vzz_1e21_V_per_m2": 2.8, "asymmetry": 0.0, "isotope": "87Rb", "quadrupole_coupling_size_MHz": 9.04, "highest_NQR_line_MHz": 4.52}, "K": {"Vzz_1e21_V_per_m2": 0.59, "asymmetry": 0.0, "isotope": "39K", "quadrupole_coupling_size_MHz": 0.853, "highest_NQR_line_MHz": 0.427}, "Os1": {"Vzz_1e21_V_per_m2": -19.3, "asymmetry": 0.0, "Vzz_axis": "along c", "isotope": "189Os", "quadrupole_coupling_size_MHz": 401, "highest_NQR_line_MHz": 201}, "Os2": {"Vzz_1e21_V_per_m2": 21.8, "asymmetry": 0.0, "Vzz_axis": "along c", "isotope": "189Os", "quadrupole_coupling_size_MHz": 454, "highest_NQR_line_MHz": 227}, "O1": {"Vzz_1e21_V_per_m2": 6.48, "asymmetry": 0.94, "isotope": "17O", "quadrupole_coupling_size_MHz": 4.01, "highest_NQR_line_MHz": 1.07}, "O2": {"Vzz_1e21_V_per_m2": -6.82, "asymmetry": 0.91, "isotope": "17O", "quadrupole_coupling_size_MHz": 4.22, "highest_NQR_line_MHz": 1.13}}}, "structure": {"cell": {"a": 8.16, "c": 7.317}, "sites": [["Rb", "2a", 0, 0, 0], ["K", "2c", 0, 0.5, 0.25], ["Os", "2b", 0, 0, 0.5], ["Os", "2d", 0, 0.5, 0.75], ["O", "8i", 0.18, 0, 0.628], ["O", "8i", 0.3317, 0, 0.1041]], "relaxed_in": "r²SCAN", "starting_structure": "a calculated one from the Alexandria database"}, "ground_state": {"method": "r²SCAN", "program": "dft", "energy_above_hull_meV_per_atom": 43, "magnetic_order": "ferromagnetic"}, "notes_on_the_results": {"notes": ["By Löwdin's projections in the DFT code, Os1's d orbitals hold 5.56 electrons, and dxy + dx²−y² − (dxz + dyz)/2 − dz² is −0.35, with z along the axis of Vzz; Os2's d orbitals hold 5.54 electrons, and dxy + dx²−y² − (dxz + dyz)/2 − dz² is +0.35, with z along the axis of Vzz. These counts move charge from anions to cations, so they compare only between sites with like neighbours, and to about 0.03 electron. A positive imbalance makes Vzz more positive, but uneven p orbitals, which aren't counted, often outweigh it.", "We haven't compared a gradient at Os1 and Os2 with measurement, so the known error doesn't cover it.", "Where the asymmetry is near 1, Vzz's sign and axis say little.", "The remaining notes are on the crystal's structure and ground state.", "Without a U, the gap in r²SCAN of a compound with moments on an open d shell can be several times too narrow."]}, "run_times": {"this_property": ["r²SCAN single point with electric field gradients (12 atoms, 256 k-points, spin-polarised): 1.9 min on 4 vCPUs (Intel Xeon).", "r²SCAN single point (12 atoms, 256 k-points, spin-polarised): 92 s on 4 vCPUs (Intel Xeon).", "Together these used 14 vCPU-minutes."]}}